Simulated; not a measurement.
{"formula": "SrGdAgTe2Se", "space_group": "Cmcm", "property": "Bader charges", "method": {"name": "r²SCAN+rVV10, with Bader's analysis of the density", "program": "our DFT code", "known_error": "In our tests on over 100 crystals, our DFT code's and VASP's mean charges of an element differed by 0.01 e in the median, and by about 0.3 e at most, in perchlorates, where our DFT code's match a calculation with all the electrons."}, "notes": ["A Bader charge is not an oxidation state: in a salt it's usually smaller, and in an alloy it also counts how the atoms share the space.", "Our own script averages the atoms' charges, and gives any maximum of the density on a bond between two like atoms of a non-metal or metalloid to those atoms.", "The values leave out spin–orbit coupling.", "The remaining notes are on the crystal's structure and ground state.", "The gap in r²SCAN+rVV10 is typically 20 to 30% too narrow, by our tests.", "With spin–orbit coupling a gap in r²SCAN+rVV10 is usually too narrow, so it needn't be nearer the real one than the gap without.", "r²SCAN+rVV10 can choose the wrong magnetic order, or give one to a crystal that really has none."], "caution": "The crystal's structure or ground state is in some doubt; see the notes after the results.", "values": {"mean_charges_e": {"Ag": 0.06, "Sr": 1.51, "Gd": 1.78, "Te": -1.1, "Se": -1.14}, "mean_basin_volumes_Å3": {"Ag": 21.3, "Sr": 20.3, "Gd": 18.1, "Te": 41.1, "Se": 30.9}}, "structure": {"cell": {"a": 4.387, "b": 14.508, "c": 10.86}, "sites": [["Ag", "4c", 0, 0.4772, 0.25], ["Sr", "4c", 0, 0.7379, 0.25], ["Gd", "4a", 0, 0, 0], ["Te", "8f", 0, 0.3533, 0.0565], ["Se", "4c", 0, 0.0819, 0.25]], "relaxed_in": "r²SCAN+rVV10", "starting_structure": "a calculated one from the Open Quantum Materials Database"}, "ground_state": {"method": "r²SCAN+rVV10", "program": "our DFT code", "energy_above_hull_meV_per_atom": 16, "magnetic_order": "antiferromagnetic", "kind_of_order_is_decided_in_this_method": false}, "notes_on_the_results": {"notes": ["The remaining notes are on the crystal's structure and ground state.", "The magnetic order is undecided, since the lowest states are too close to rank with confidence.", "The gap depends on the order: in r²SCAN+rVV10 and on the same k-points, another state, with a net moment of 7.0 μB per formula unit, has a gap that is 0.24 eV narrower.", "The ground state's band edges weren't searched for again with spin–orbit coupling, so its gap with that may be too wide."]}, "run_times": {"this_property": ["Our DFT code, r²SCAN+rVV10 single point with Bader charges (24 atoms, 90 k-points, spin-polarised): 2.0 min on 16 vCPUs (Intel Xeon)."]}}